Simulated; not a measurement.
{"material": "amorphous Si₅₃B₄₇ oxynitride with 46% N", "nominal_atomic_percent": {"B": 19.3, "N": 27.11, "O": 31.82, "Si": 21.77}, "how_its_cells_were_made": "The learned potential PET-MAD-S 1.6 cooled 6 melts of about 101 atoms (starting temperature 3700 to 4500 K) at 100 to 120 K/ps, with its pressure corrected to DFT's, to 45% of their starting temperature, and then to 300 K in a few ps. VASP, in r²SCAN+rVV10 without spin, then relaxed each glass's atoms and volume at 0 K. Springs kept the hot anions from pairing. So fast a quench leaves more disorder than a real glass has, and the composition may really crystallise or unmix.", "cell": "Number 5 of 6. One cell's values scatter about the glass's.", "atoms_in_the_cell": {"B": 20, "N": 28, "O": 32, "Si": 22}, "structure": {"method": "A learned potential's quench, last relaxed in r²SCAN+rVV10 by our DFT code.", "cubic_cell_side_angstrom": 10.802, "positions_angstrom": {"B": [[9.46, 2.63, 6.83], [0.23, 2.0, 4.99], [2.68, 8.16, 5.16], [6.93, 0.87, 0.85], [4.75, 5.97, 8.78], [1.36, 7.42, 6.82], [8.96, 9.18, 4.0], [2.04, 8.46, 8.9], [2.54, 5.76, 5.93], [10.56, 6.92, 8.67], [8.91, 10.7, 10.57], [2.86, 4.01, 6.82], [7.6, 8.96, 6.13], [0.29, 7.97, 4.69], [5.54, 3.77, 9.38], [6.27, 10.57, 10.16], [4.76, 1.86, 10.33], [10.23, 6.26, 6.45], [9.75, 4.44, 2.17], [0.43, 10.15, 9.93]], "N": [[1.81, 4.93, 7.16], [1.21, 7.36, 8.32], [9.91, 8.14, 3.84], [5.75, 9.93, 8.99], [2.48, 9.94, 1.91], [9.8, 4.46, 0.81], [7.23, 0.81, 7.09], [4.19, 8.42, 0.05], [10.37, 5.51, 3.02], [10.04, 9.84, 10.69], [7.53, 10.31, 0.3], [1.6, 9.25, 10.03], [4.57, 0.34, 6.47], [8.73, 7.75, 1.37], [8.29, 9.96, 2.92], [0.81, 3.21, 4.43], [0.16, 7.47, 6.05], [5.64, 2.99, 6.14], [3.68, 9.05, 4.62], [8.31, 9.73, 5.21], [7.47, 1.76, 4.34], [5.76, 0.91, 0.03], [6.06, 9.05, 6.38], [5.52, 7.19, 8.54], [2.69, 7.3, 6.29], [3.77, 4.84, 6.02], [3.52, 5.79, 9.31], [1.57, 8.28, 4.21]], "O": [[3.66, 7.58, 2.48], [9.99, 2.65, 8.08], [0.8, 5.22, 9.68], [6.66, 3.97, 2.47], [5.53, 6.16, 1.3], [9.88, 7.42, 9.7], [1.02, 0.93, 4.53], [10.11, 5.18, 5.64], [8.27, 3.24, 6.57], [7.94, 7.85, 6.87], [1.84, 4.16, 0.91], [4.22, 3.91, 1.83], [2.34, 2.06, 2.35], [9.91, 6.15, 7.77], [5.53, 4.72, 8.32], [3.58, 2.11, 0.09], [5.96, 4.12, 10.63], [6.12, 8.59, 1.88], [6.21, 5.99, 6.22], [0.49, 2.63, 10.28], [9.0, 1.13, 10.02], [0.37, 7.57, 1.31], [3.28, 8.75, 8.41], [3.5, 1.99, 4.61], [1.82, 5.59, 4.7], [7.5, 1.63, 1.74], [5.1, 2.51, 9.15], [9.12, 3.44, 2.97], [3.07, 2.68, 7.09], [5.85, 10.47, 4.08], [0.48, 0.39, 9.06], [10.06, 1.84, 5.89]], "Si": [[5.61, 4.55, 1.38], [10.05, 7.1, 2.47], [4.91, 9.92, 5.27], [2.95, 3.08, 1.27], [7.66, 9.03, 1.66], [2.04, 2.09, 3.91], [7.43, 0.05, 4.15], [7.16, 2.14, 6.07], [10.01, 8.15, 0.31], [4.89, 7.62, 1.45], [10.38, 1.75, 9.33], [6.36, 7.37, 7.06], [0.42, 4.17, 0.08], [4.69, 8.55, 9.21], [5.96, 10.66, 7.42], [2.02, 5.61, 8.69], [4.19, 1.98, 6.09], [0.39, 4.88, 4.43], [2.78, 8.86, 3.12], [5.33, 4.62, 6.49], [7.68, 2.77, 2.94], [2.73, 9.24, 0.49]]}}, "density": {"method": "The volume that VASP's r²SCAN+rVV10 gave after the learned potential's quench.", "known_error": "It was 4% from the measured density (root mean square) in 45 oxide glasses and dense films.", "g_per_cm3": 2.29}, "thermal_conductivity": {"method": "Calculated by the harmonic theory of Allen and Feldman, in r²SCAN+rVV10 without spin, by our plane-wave PAW DFT code. That relaxed the cell's atoms again at its volume, to 0.003 eV/Å, and found its force constants by perturbation theory, at 500 eV and Γ. They were interpolated to 4×4×4 wavevectors, with the long-ranged forces of the Born charges. A mode's diffusivity sums its couplings to the others by the heat flux, and we gave that sum's delta function a Gaussian's standard deviation of 1.9 meV, which is four spacings of the lower half of the modes. The modes have Bose–Einstein statistics, and the structure is frozen at every temperature. Anharmonicity, the long free paths of sound waves, any electrons' heat and a film's interfaces are left out.", "known_error": "It usually reads low, and it failed its check on films. For about 55 bulk oxide glasses at room temperature, it gave a median 0.8 of the measured value, and 0.65 to 1.1 for eight in ten. About a quarter of those were measured as diffusivities, which we multiplied by our own heat capacities. For 19 oxide and nitride films the median was 0.8 too, but that range was 0.5 to 1.6, and it predicted the changes between one laboratory's films no better than assuming none. In–Zn and In–Ga–Zn oxides read 0.45 to 0.75, and no oxide of Hf or Zr could be checked. Other temperatures are nearly unchecked, and the cold values can be much lower still, as Si₃N₄'s was at 100 K.", "at_300_k_w_per_m_k": 0.887, "along_x_y_and_z_at_300_k_w_per_m_k": [0.815, 0.872, 0.974], "by_temperature_w_per_m_k": {"100 K": 0.37, "150 K": 0.551, "200 K": 0.691, "250 K": 0.8, "300 K": 0.887, "400 K": 1.01, "500 K": 1.09, "600 K": 1.15}}, "dielectric_response": {"method": "Perturbation theory in r²SCAN+rVV10 by our DFT code, on a shifted 2×2×2 mesh, with the ions' part from the harmonic modes at Γ. One soft mode can dominate that part in a cell.", "known_error": "These weren't themselves checked against measurements. In 356 oxide cells both constants were a median 2% above those of a method in VASP, whose static constant erred by about 25% against measured oxides. That one was 1.6 to 1.8 times too high for five of nine films with much La or Zr, and only 0.4 to 0.6 of the four highest measured constants, those of Nb₂O₅, SrTa₂O₆, LaLuO₃ and a bismuth borate.", "electronic_dielectric_constant": 2.81, "static_dielectric_constant": 4.9, "mean_born_charges_e": {"B": 2.06, "N": -2.01, "O": -1.71, "Si": 3.16}}, "run_times": ["r²SCAN+rVV10 relaxation, perturbation theory with a field and Allen–Feldman sums in our DFT code (102 atoms): 349 s on 16 vCPUs (AMD EPYC)."]}